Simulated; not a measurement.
{"formula": "In3GaO6", "space_group": "R-3", "property": "point defect", "of": {"defect": "Ga on In's site"}, "method": {"name": "r²SCAN supercell at one k-point, searched from several starting structures in PBEsol, relaxed in VASP, given its energies by single points in our DFT code, corrected for its size, and set against HSE06's band edges", "program": "VASP 6.6.1 for the supercells' structures, with our DFT code for their energies, our DFT code for the band edges and the permittivity, and pydefect 0.10.1 for the correction", "known_error": "This sort of defect wasn't checked systematically, but donors' levels deeper than 0.1 eV were 0.4 eV from measured ones on average, and anion vacancies' 0.6 eV, and localised holes were up to 0.8 eV too deep; formation energies were 0.5 eV off for Schottky and Frenkel pairs, nearly all in halides, and a like calculation of neutral oxygen vacancies was 0.8 eV off. All those tests but the oxygen vacancies' had VASP's energies for the supercells, and not our DFT code's. The cells weren't relaxed again in our DFT code, which would usually change the energies only slightly. A capture's relaxation and emission peak are more sensitive to that."}, "notes": ["Charges from +4 to −2 were calculated, in a supercell of 80 atoms whose images lie 10.6 Å apart. There, at one mean-value k-point, away from Γ, VASP relaxed 20 defect structures with PBEsol, and then, with r²SCAN, the best at each charge that the defect held. A relaxation stops, often at its first step in the second functional, once it is predicted to gain under 4 meV more in the first or 8 meV in the second, and that gain is counted. One that runs out of steps may have up to 50 meV left. The size correction (after Kumagai and Oba) uses a static permittivity of 10.4 to 11.8 by axis.", "The remaining notes are on the crystal's structure and ground state.", "The gap of an oxide of Zn, Cd, In or tetravalent Sn in r²SCAN is often half the real one."], "structure": {"cell": {"a": 8.94, "c": 10.578}, "sites": [["In", "18f", 0.0426, 0.2667, 0.2067], ["Ga", "3a", 0, 0, 0], ["Ga", "3b", 0, 0, 0.5], ["O", "18f", 0.0241, 0.2036, 0.4026], ["O", "18f", 0.0268, 0.185, 0.883]], "relaxed_in": "r²SCAN", "starting_structure": "a calculated one from the Alexandria database"}, "values": {"host_band_gap_eV": 3.0, "stable_charges": [2, 1, 0], "transition_levels": [{"charges": "+2/+1", "above_valence_band_eV": null, "below_conduction_band_eV": null}, {"charges": "+1/0", "above_valence_band_eV": 0.73, "below_conduction_band_eV": 2.27, "kind": "hole localised at the defect"}], "formation_energy_with_fermi_level_at_valence_band_top_eV": {"+2": null, "+1": -0.16, "0": 0.57}, "formation_energy_with_fermi_level_in_mid_gap_eV": 0.57, "growth_for_these_energies": {"favours_the_defect": "most", "chemical_potentials_from_elements_at_0_K_eV": {"Ga": -0.6, "In": 0.0}, "in_equilibrium_with": ["the phases into which the crystal would decompose, in its place", "solid InGaO₃ from the Materials Project"]}, "unpaired_electrons": {"+2": null, "+1": 1, "0": 0}, "capture_of_a_carrier": {"charge_before": 1, "captures": "electron", "zero_phonon_line_eV": 2.27, "relaxation_energy_eV": 1.06, "mean_phonon_energy_meV": 45, "huang_rhys_factor": 23.8, "classical_barrier_to_nonradiative_capture_eV": 0.34, "emission_peak_if_radiative_eV": 1.2, "emission_width_at_300_K_eV": 0.61}}, "ground_state": {"method": "r²SCAN", "program": "our DFT code", "energy_above_hull_meV_per_atom": 20, "magnetic_order": "none"}, "notes_on_the_results": {"notes": ["Aligned by the mean electrostatic potential, HSE06's valence-band top lies 0.74 eV below r²SCAN's, and its conduction-band bottom 0.22 eV above r²SCAN's, whose gap is 2.03 eV with the supercell's settings. Unless it is said below, a deep level stays put while those edges move, so its depth changes by that edge's shift.", "The formation energies and levels are from single points in our DFT code with r²SCAN, at the same k-point, on the structures that VASP relaxed: the perfect cell's and the defect's at charges of +3, +2 and 0, and also as the trapped hole distorts it. The elements' energies are our DFT code's too, as the chemical potentials are. The structures, the spins, the orbitals that decide which states count and the relaxation that follows a capture are VASP's. So are r²SCAN's own gap and band edges above, and the energy by which the perfect crystal traps a carrier, which therefore compares only roughly with the energies here.", "The level (+2/+1) isn't settled, since if the localised hole comes out too deep, it comes out too near the valence band. At the level (+1/0) the hole is localised on a single O (one with 2 Ga and 2 In neighbours). Its energy is taken from the orbital that it empties, in the distorted cell with that orbital filled, since r²SCAN would spread it out, and moves with the valence-band top from r²SCAN to HSE06.", "At a charge of 0, it has 6 O at 1.98 to 2.14 Å, where In had 6 O at 2.13 to 2.25 Å. At a charge of +2, it has 5 O at 1.89 to 2.00 Å, where In had 6 O at 2.13 to 2.25 Å (of which 1 O is now 2.65 Å away), and lies 0.5 Å off the site, and one O atom has moved 1.4 Å off its site. At a charge of +1 the defect has the localised hole. 73% of its orbital is on one O, with 7% on another O nearby. The first O's 2 bonds to Ga, of 1.99 to 2.10 Å, lengthen by between 0.03 and 0.61 Å, and its 2 bonds to In, of 2.11 to 2.26 Å, lengthen by 0.04 Å. The O moves 0.42 Å relative to those neighbours.", "These energies put the crystal 20 meV per atom above its competing phases of other formulas, which is within the functional's error, so it is taken as level with them, which narrows the chemical potentials' range or fixes them.", "At a charge of +1 the defect can capture an electron from the conduction-band bottom, which frees 2.27 eV. The atoms then move, by 3.4 amu^½ Å in mass-weighted distance, and give 1.06 eV to phonons, so the emission peaks at 1.20 eV. Of that relaxation, 0.28 eV is the correction for the cell's size, mostly for the ions' polarisation beyond it. The motion and its forces are only those within the cell. By the forces that set off that motion, the phonons' mean energy is 45 meV, and so the Huang–Rhys factor is 24. That makes the band 0.51 eV wide at half its height in the cold, and 0.61 eV at 300 K. The two states' parabolas cross 0.34 eV up, which is the classical barrier to capture without light. Any error in HSE06's gap passes into these energies. Stiff modes rule the phonons' mean energy, so the Huang–Rhys factor is a lower bound. In our tests in GaN, this method's emission peaks were 0.15 to 0.9 eV too low.", "By this method a hole also traps itself in the perfect crystal, by 0.37 eV, so no more than the rest of its depth binds it to the defect.", "O₂ is taken as no richer than at 1000 K and 1 bar, and all else is at 0 K. With the Fermi level near enough to the valence-band top its energy is below zero, so it would form until it had pushed the Fermi level back.", "The charge +1 came out stable by no more than this method's error, so it may not be stable at all. An electron that might trap itself beside it wasn't sought. This Ga has no valence electron left to give once the defect's charge is 0, so at +2 the further holes are on the host's atoms, some of which may have formed a new bond. Only the nearest neighbours are listed, so longer bonds may be left out. HSE06 often makes so wide a gap too narrow, by a few tenths of an eV or, in the widest, by over 2 eV, so levels may lie further from one edge or both than is given, and one just inside the true gap may be missed. The edges' error also passes into the formation energies of charged states, and of those with a shallow or localised carrier.", "With two or more holes, this defect may have a lower structure than the search found, since the atoms around it can then bond or move in more ways than were tried. So the values that this is likeliest to change aren't given, and the others are for the structures that were found."]}, "run_times": {"this_property": ["Our DFT code, r²SCAN single point, 6 runs: from 14 s (20 atoms, 54 k-points) to 62 s (80 atoms, 1 k-point, spin-polarised, charged cell) on 4 vCPUs (Intel Xeon), summing to 3.0 min.", "Our DFT code, HSE06 single point with band energies (20 atoms, 54 k-points, bands at 2 k-points): 84 s on 16 vCPUs (AMD EPYC).", "Our DFT code, r²SCAN single point with band energies, 2 runs (20 atoms, 81 k-points): 14 s (bands at 4 k-points) and 17 s (bands at 14 k-points) on 4 vCPUs.", "Our DFT code, r²SCAN DFPT Γ-point phonons, permittivity and Born charges with their ground state (20 atoms, 54 k-points, further k-points of its own for the field's response): 79 s on 16 vCPUs (AMD EPYC).", "pydefect, finite-size charge corrections, 27 runs: 2 to 4 s each on 4 vCPUs (AMD EPYC), summing to 71 s.", "Its runs, timed or not, include those on the perfect crystal, and any on an element, but not those behind its hull of competing phases."]}}